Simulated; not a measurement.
{"formula": "Ni2Mo3O8", "space_group": "P6_3mc", "property": "relaxed structure and ground state", "method": {"name": "AM05", "program": "VASP 6.6.1", "in_general": "The crystal is relaxed with density functional theory in VASP, a plane-wave PAW code, using AM05, a GGA functional, with spin. DFT starts from a learned potential's guess (PET-MAD or PET-OMat) where that lies near the starting structure, and from the starting structure too where the guess goes far. A few collinear magnetic orders are tried wherever a moment survives, and the relaxation keeps the starting symmetry unless such an order lowers it. All this is at 0 K, for perfectly ordered crystals, without zero-point energy, spin–orbit coupling, a Hubbard U or long-range dispersion forces. VASP gives the energies, forces and stresses, and our own optimiser moves the atoms and the cell, with the stress corrected for the finite cutoff.", "caveats": ["The ground state's runs didn't search the filling of the open d or f shell, so a state of lower energy, perhaps with a gap, may have been missed."]}, "values": {"volume_Å3_per_atom": 10.59, "density_g_per_cm3": 6.43, "band_gap_eV": 0.0, "magnetic_order": "ferrimagnetic", "net_spin_moment_μB_per_formula_unit": 0.0, "largest_atomic_spin_moment_μB": 1.34}, "structure": {"cell": {"a": 5.721, "c": 9.712}, "sites": [["Ni", "2b", "1/3", "2/3", 0], ["Ni", "2b", "1/3", "2/3", 0.4336], ["Mo", "6c", 0.1466, 0.8534, 0.6983], ["O", "2a", 0, 0, 0.0555], ["O", "2b", "1/3", "2/3", 0.8025], ["O", "6c", 0.1714, 0.8286, 0.3143], ["O", "6c", 0.4876, 0.5124, 0.5765]], "relaxed_in": "AM05", "starting_structure": "a calculated one from the Materials Cloud three-dimensional crystals database, as copied in the data set Massive Atomic Diversity", "before_relaxation": {"space_group": "P6_3mc", "cell": {"a": 5.716, "c": 9.748}, "sites": [["Ni", "2b", "1/3", "2/3", 0], ["Ni", "2b", "1/3", "2/3", 0.4347], ["Mo", "6c", 0.1466, 0.8534, 0.6994], ["O", "2a", 0, 0, 0.0565], ["O", "2b", "1/3", "2/3", 0.8033], ["O", "6c", 0.1706, 0.8294, 0.3167], ["O", "6c", 0.4892, 0.5108, 0.58]]}}, "notes_on_the_results": {"notes": ["Relaxed Ni₂Mo₃O₈: space group P6_3mc, 26 atoms in the primitive cell, 10.59 Å³ per atom, 6.43 g/cm³", "Neighbours: Ni1 has 4 O at 1.92 Å [NiO₄ tetrahedron, angles 106 to 113°]. Ni2 has 6 O (3 at 1.98 and 3 at 2.06 Å) [NiO₆ octahedron, angles 80 to 95°]. Mo has 6 O at 1.95 to 2.11 Å and 2 Mo at 2.52 Å [MoO₆ octahedron, angles 79 to 100°]. O1 has 3 Mo at 2.01 Å. O2 has 1 Ni at 1.92 Å and 3 Mo at 2.11 Å. O3 has 2 Mo at 1.95 Å and 1 Ni at 1.98 Å. O4 has 2 Ni at 1.92 and 2.06 Å and 2 Mo at 2.08 Å. The shortest Ni–Mo distance is 3.17 Å and Ni–Ni 3.37 Å.", "DFT ends in this structure both from the starting structure and from a learned potential's guess.", "Elemental O couldn't be calculated in AM05, so there is no formation energy.", "Magnetism: ferrimagnetic, with no net moment. Its opposed Ni moments are equal, as in an antiferromagnet, and it counts as ferrimagnetic only because no symmetry relates their sites. Spins are opposed in all of the Ni1–Ni2 pairs at 3.37 Å and in all at 4.21 Å. The moments within atomic spheres, whose radii are about 0.4 of each atom's shortest bond and so grow with it, are Ni1 1.31, Ni2 −1.34, O2 0.07, O3 −0.05 μB.", "This is the lowest state found from 15 collinear starts. On the structure relaxed from parallel spins, rougher runs with fewer k-points give the states these energies in meV per Ni, by the share of pairs that are opposed: this order (all of Ni1–Ni2 at 3.37 Å, all at 4.21 Å and none of Ni1–Ni1 at 5.87 Å), 0; all of Ni1–Ni2 at 3.37 Å, none at 4.21 Å and all of Ni1–Ni1 at 5.87 Å, +13.3; half of Ni1–Ni2 at 3.37 Å, half at 4.21 Å and none of Ni1–Ni1 at 5.87 Å, +14.3. Some spins of a parallel start turned over by themselves, so there is no relaxed parallel state to compare with. The list leaves out further states, from +26 up.", "Band gap (AM05): none, so it is a metal. The density of states at the Fermi level, averaged over about 0.1 eV, is 0.40 per eV per atom. Its spin polarisation is 100%, in favour of the spin of the negative moments. It is a half-metal: the spin of the positive moments has a gap of 0.96 eV, with the Fermi level 0.51 eV above the gap's lower edge."]}, "run_times": {"this_calculation": ["The learned potential PET-OMat, first guess at the structure, which DFT may not use (26 atoms): 15 s on 4 vCPUs (AMD EPYC).", "VASP, AM05 single point, 22 runs: from 2.0 min (26 atoms, 75 k-points, spin-polarised, light settings) to 24 min (52 atoms, 54 k-points, spin-polarised, light settings) on 32 vCPUs, summing to 2.9 h.", "The learned potential PET-OMat, finite-difference Hessian to precondition DFT's relaxation, 5 runs (26 atoms): 10 to 17 s each on 4 vCPUs, summing to 66 s.", "VASP, AM05 relaxation, 5 runs (26 atoms, spin-polarised): from 10 min (48 k-points, 3 steps) to 1.9 h (100 k-points, 18 steps) on 32 vCPUs (AMD EPYC), summing to 3.4 h.", "VASP, AM05 single point with band energies (26 atoms, 196 k-points, bands at 86 k-points, spin-polarised): 33 min on 32 vCPUs (AMD EPYC).", "Together these used 220 vCPU-hours."]}}